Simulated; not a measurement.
{"formula": "IrAl3", "space_group": "Cmcm", "property": "plasma frequency and Fermi velocity", "method": {"name": "r²SCAN", "program": "The DFT code and BoltzTraP2 26.3.1", "known_error": "In our tests on 28 metals, its plasma frequencies missed the measured ones by 13% in the median and were mostly too high, most of all in the magnets Fe and FeSn, at 1.7 and 2.6 times the measured."}, "notes": ["BoltzTraP2 interpolated the bands from 1926 irreducible k-points. The sums over the Fermi surface are at 300 K, without spin–orbit coupling. The plasma frequency is Drude's, unscreened. All electrons are taken to have one mean free path λ, which isn't calculated. Correlations that make electrons heavier are left out."], "caution": "The crystal's structure or ground state is in some doubt; see the notes after the results.", "structure": {"cell": {"a": 2.99, "b": 9.481, "c": 8.42}, "sites": [["Ir", "4c", 0, 0.2398, 0.25], ["Al", "4c", 0, 0.9621, 0.25], ["Al", "8f", 0, 0.3654, 0.5323]], "relaxed_in": "r²SCAN", "starting_structure": "a calculated one from the Alexandria database"}, "values": {"plasma_frequency_eV": 3.91, "rms_fermi_velocity_1e5_m_per_s": 6.74, "resistivity_times_mean_free_path_1e-16_ohm_m2": 23.2, "lowest_plasma_frequency_eV": 2.85, "highest_plasma_frequency_eV": 4.67, "resistivity_times_mean_free_path_along_best_axis_1e-16_ohm_m2": 16.9, "resistivity_times_mean_free_path_along_worst_axis_1e-16_ohm_m2": 38.1}, "ground_state": {"method": "r²SCAN", "program": "dft", "energy_above_hull_meV_per_atom": 69, "magnetic_order": "none"}, "notes_on_the_results": {"notes": ["The plasma frequency is 4.67 eV along c, 4.01 along b and 2.85 along a, with a root mean square of 3.91. On their own k-mesh, these sums have 0.19 states per eV and atom at the Fermi level.", "The resistivity times λ is 16.9 × 10⁻¹⁶ Ω m² along c, 22.8 along b and 38.1 along a, with a harmonic mean of 23.2.", "The remaining notes are on the crystal's structure and ground state.", "The crystal lies 69 meV per atom above another structure of this formula, one from the Materials Project in space group P6_3/mmc."]}, "run_times": {"this_property": ["r²SCAN single point with band energies (8 atoms, 432 k-points, bands at 124 k-points): 16 s on 4 vCPUs (Intel Xeon).", "r²SCAN single point with band energies, 6 runs (8 atoms, 432 k-points): from 6 s (bands at 306 k-points) to 9 s (bands at 1,926 k-points) on 16 vCPUs, summing to 42 s.", "BoltzTraP2, band interpolation and Boltzmann transport, 4 runs (8 atoms, 4 bands): from 6 s (124 irreducible k-points) to 20 s (1,926 irreducible k-points) on 4 vCPUs (AMD EPYC), summing to 41 s.", "Together these used 15 vCPU-minutes."]}}